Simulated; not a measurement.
{"step": "MoO2Br2* → MoOBr2* + O*", "face": "tetragonal MoSi₂(112)", "about": "Part of a network of reactions for the thermal atomic layer deposition of MoSi2 on itself. The slab was cut from the crystal at rev-vdW-DF2's lattice (a = 3.215, c = 7.867 Å), and is 8.3 Å thick, with its lowest 57% of atoms held and Si outermost. In rev-vdW-DF2 it had the lowest surface energy of 19 endings of 9 low-index faces that aren't polar, each in its smallest cell, at chemical potentials midway between those of the film's equilibria with its two neighbouring solids. In rev-vdW-DF2's tests of this slab with Cl, CO and an adatom, a finer k-mesh than the energies' moved an energy of adsorption by up to 0.02 eV (1.8%), a wider cell (where the site was the same) by 0.03 eV (2.3%), and more held layers by 0.09 eV (7.4%), where the percentages are of those energies' mean size. Its outer atoms shift off their symmetric places, in patterns that lie within 0.02 eV a cell of one another. The film is taken to be this form of the crystal, though it may grow in another, or be amorphous.", "method": "Plane-wave PAW DFT in our DFT code. rev-vdW-DF2 made the structures and vibrations, from starts that learned potentials proposed, and r²SCAN+rVV10, optB88-vdW and RPBE are single points on those structures. optB88-vdW is close kin to rev-vdW-DF2, so their agreement shows little, and RPBE has no dispersion, so it binds large fragments too weakly. A star marks what is adsorbed. Each fragment is alone in its cell on a clean face, where a film that grows is crowded and rough. Energies are electronic, with no zero-point energy unless they say so. The slab is Mo24Si60, with its lowest 48 atoms held, in a cell of 1.24 nm² by 25 Å, with a dipole correction. Its k-mesh is 2×2 shifted for structures and 3×3 for energies, which are extrapolated from a Gaussian smearing of 0.2 eV. Each energy had a search for lower electronic states. rev-vdW-DF2's also tested for a magnet, and the other methods have spin only where it found one. Wavenumbers are with the slab held still, so by the reduced mass the stretch of a bond to one of its atoms is too low, by up to about half where that atom is much the lighter. Reactants and products are each at their lowest found, and apart, from runs that aren't among those timed here. For a metal complex that any cycle doses, a whole silane, H2, O2, O3 and N2O, that is only among the forms in which it lands from the gas. Free molecules and solids were relaxed in rev-vdW-DF2 too, in cells and meshes of their own, and each method has one cutoff for them and the slab. Atoms count as bonded within 1.22 times the sum of their covalent radii plus 0.1 Å, and hollows of different stacking aren't told apart.", "search": "The learned potential PET-MAD began 18 scans and 40 guesses with the bonds half made, and refined the lowest, which it also tried at 24 other places. Another learned potential climbed from 32 copies of the lowest tops. DFT tried 1 of the lowest paths, and a lower one may exist. Moves between sites and conformers are taken to be faster than the step. One calculator jumped between all these structures, which is the likely cause of any warning on its trajectory's energy.", "known_errors": ["Against 15 barriers of small molecules on Ru, Rh, Ir and NiAl, derived from measurements (three are those of functionals that match molecular beams, one of them RPBE), the mean absolute error was 0.41 eV (46% of the mean size) in rev-vdW-DF2, 0.50 (55%) in r²SCAN+rVV10, 0.35 (39%) in optB88-vdW and 0.16 (18%) in RPBE. On average rev-vdW-DF2 put the 7 from the gas 0.56 eV (77%) too low, the 5 splittings on the surface 0.29 eV (31%) too low and the 3 recombinations 0.28 eV (22%) too high. In rev-vdW-DF2, 29 differences between them of over 0.2 eV (0.87 on average) were 58% off, and 86% had the right sign. So rev-vdW-DF2 missed our pass mark (0.2 eV and 25%, with differences under 50% off and 85% right in sign). RPBE met it. Trends between faces are barely tested. No measured case had a halogen, a precursor or a large ligand, or was on Mo or a silicide.", "In all 26 whole reactions that were checked against tabulated enthalpies (of metal halides, carbonyls and RuO₄), all four methods put the way from the gaseous precursor to the film too far uphill, by a mean 1.6 to 1.9 eV a molecule (47% to 57% of the mean size). Their spread doesn't show this error, and how it's shared among the steps is unknown.", "A random 162 steps were searched again on PET-MAD alone, about three times as hard and from another seed. In rev-vdW-DF2 its top was over 0.1 eV lower (about 14% of a typical barrier) in 24, and that much higher in 11. Only 10 of the lower ones were converged saddles that lead to the products, and those were at most 0.5 eV lower.", "As a test of the program alone, VASP made r²SCAN+rVV10 single points on the same structures for 1099 steps of smaller fragments without spin. Its barriers differed from our DFT code's by a mean 0.004 eV (0.6% of their mean size), and by at most 0.03."], "outcome": "The top is a saddle that was converged on DFT's forces, with a negative curvature along its mode. DFT relaxations from its two sides gave the structures before and after it. Those could stop at 0.05 eV/Å, so either may be a shelf and no true minimum.", "top_above_the_reactants_eV": {"rev-vdW-DF2": 0.28, "r²SCAN+rVV10": 0.01, "optB88-vdW": 0.36, "RPBE": 0.4, "range": "0.39 eV, 149% of their mean size (0.35 eV without RPBE)"}, "top_above_the_free_molecule_eV": {"rev-vdW-DF2": -2.76, "r²SCAN+rVV10": -3.32, "optB88-vdW": -2.74, "RPBE": -1.03, "range": "2.29 eV, 93% of their mean size (0.58 eV without RPBE)", "signs": "agree"}, "reaction_energy_eV": {"rev-vdW-DF2": -0.57, "r²SCAN+rVV10": -0.82, "optB88-vdW": -0.5, "RPBE": -0.47, "range": "0.35 eV, 59% of their mean size (0.32 eV without RPBE)", "signs": "agree"}, "rates": {"about": "By transition-state theory, at kT/h over the highest in free energy of the top and the two sides, with no tunnelling, diffusion or count of equivalent paths. Where two fragments meet, a constant is per site, and is to be multiplied by both coverages. The adsorbate's atoms vibrate harmonically on a rigid slab, with imaginary modes and those under 50 cm⁻¹ raised to that, which understates the entropy of what is loosely bound.", "°C": [200, 300, 400], "forward": {"rev-vdW-DF2_zero_point_change_to_the_top_eV": -0.03, "rev-vdW-DF2_prefactor_over_the_top_at_300_°C_per_s": "3.1e+12", "log10_rate_constant_per_s": {"rev-vdW-DF2": [9.8, 10.3, 10.7], "r²SCAN+rVV10": [12.6, 12.6, 12.6], "optB88-vdW": [8.9, 9.6, 10.0], "RPBE": [8.6, 9.3, 9.8], "range": [4.0, 3.3, 2.8], "range_without_RPBE": [3.7, 3.0, 2.6]}}, "backward": {"rev-vdW-DF2_zero_point_change_to_the_top_eV": -0.02, "rev-vdW-DF2_prefactor_over_the_top_at_300_°C_per_s": "5.4e+12", "log10_rate_constant_per_s": {"rev-vdW-DF2": [3.9, 5.5, 6.6], "r²SCAN+rVV10": [4.0, 5.6, 6.7], "optB88-vdW": [3.7, 5.3, 6.5], "RPBE": [3.7, 5.3, 6.4], "range": [0.3, 0.3, 0.3], "range_without_RPBE": [0.3, 0.3, 0.2]}}, "from_the_gas": {"about": "Of an ideal gas that is trapped at every collision, and then either leaves or takes this step, on 15 sites a nm².", "collisions_per_site_and_s_at_10_Pa": [4800.0, 4300.0, 4000.0], "log10_chance_per_collision": {"rev-vdW-DF2": [0.0, 0.0, 0.0], "r²SCAN+rVV10": [0.0, 0.0, 0.0], "optB88-vdW": [0.0, 0.0, 0.0], "RPBE": [0.0, 0.0, 0.0], "range": [0.0, 0.0, 0.0], "range_without_RPBE": [0.0, 0.0, 0.0]}}}, "in_rev-vdW-DF2": {"apart": {"MoO2Br2*": "Mo to 1 Mo and 3 Si; Br to 1 Si; O to 1 Si (×2)", "MoOBr2*": "Mo to 2 Mo and 4 Si; Br to 1 Si; O to 1 Mo and 1 Si", "O*": "O to 1 Mo and 2 Si"}, "along_the_path": {"before": {"eV_against_the_top_on_the_structures_mesh": -0.17, "parting_Mo1–O5_Å": 2.13, "bonded": "Mo to 2 Mo and 5 Si; Br to 1 Si (×2); O to 1 Mo and 1 Si; O to 2 Si"}, "top": {"eV_against_the_top_on_the_structures_mesh": 0.0, "parting_Mo1–O5_Å": 2.54, "bonded": "Mo to 2 Mo and 5 Si; Br to 1 Si (×2); O to 1 Mo and 1 Si; O to 1 Mo and 2 Si"}, "after": {"eV_against_the_top_on_the_structures_mesh": -0.34, "parting_Mo1–O5_Å": 3.14, "bonded": "Mo to 2 Mo and 5 Si; Br to 1 Si; O to 1 Mo and 1 Si; O to 1 Mo and 2 Si"}}, "at_the_top": {"bonds_to_the_slab_Å": {"Mo1–Si(s)": [2.5, 2.53, 2.66, 2.75, 2.97], "Mo1–Mo(s)": [3.11, 3.12], "Br2–Si(s)": [2.89], "Br3–Si(s)": [2.4], "O4–Si(s)": [1.69], "O4–Mo(s)": [2.24], "O5–Si(s)": [1.75, 1.79], "O5–Mo(s)": [2.45]}, "own_bonds_Å": {"Mo1–Br2": 2.58, "Mo1–Br3": 2.73, "Mo1–O4": 2.08, "Mo1–O5": 2.54}, "bader_charge_e": -2.99, "bader_charges_e": {"Mo1": 0.85, "Br2": -0.46, "Br3": -0.52, "O4": -1.33, "O5": -1.53}, "work_function_eV": {"clean": 4.58, "with_it": 4.86}, "d_band_centre_of_the_bonded_atoms_when_clean_eV": -0.28, "moment_of_the_cell_μB": 0.51, "largest_move_of_a_slab_atom_Å": 0.32, "wavenumbers_cm-1": "179i 38 56 63 92 128 148 174 206 220 323 385 410 516 599", "structure_Å": "Mo1 0.00 0.00 0.76; Br2 1.30 1.42 2.47; Br3 -2.10 0.53 2.42; O4 1.54 -1.39 0.91; O5 -0.76 -2.42 0.53; Si(s) -0.08 -0.07 -1.76; Mo(s) 2.35 -0.83 -1.10; Mo(s) -0.85 2.33 -1.13; Si(s) -1.80 -1.49 -0.51; Si(s) 1.57 1.56 -0.40; Si(s) 0.95 -2.73 0.07; Si(s) -2.53 0.84 0.08; Mo(s) -0.89 -4.14 -1.20"}}, "run_times": ["a search for a fragment's poses with the learned potential PET-MAD (89 atoms): 1,101 s on 16 vCPUs (AMD EPYC).", "a search for a step's saddles with the learned potential PET-MAD (89 atoms): 2,117 s on 16 vCPUs (AMD EPYC).", "rev-vdW-DF2 search for a saddle and its ends in our DFT code, with the learned potential PET-MAD choosing the steps (89 atoms): 850 s on 16 vCPUs (AMD EPYC).", "rev-vdW-DF2 relaxation of a slab in our DFT code (84 atoms): 23 s on 16 vCPUs (AMD EPYC).", "rev-vdW-DF2 single point on a slab in our DFT code, with a search for lower electronic states, 3 runs (84 to 89 atoms): 16 to 250 s each on 16 vCPUs (AMD EPYC).", "r²SCAN+rVV10 single point on a slab in our DFT code, with a search for lower electronic states, 2 runs (84 to 89 atoms): 92 to 312 s each on 16 vCPUs (AMD EPYC).", "optB88-vdW single point on a slab in our DFT code, with a search for lower electronic states, 2 runs (84 to 89 atoms): 29 to 224 s each on 16 vCPUs (AMD EPYC).", "RPBE single point on a slab in our DFT code, with a search for lower electronic states, 2 runs (84 to 89 atoms): 41 to 175 s each on 16 vCPUs (AMD EPYC).", "searches for saddles and their ends with a learned potential, and not DFT (89 atoms): 14 s on one shared H100.", "rev-vdW-DF2 force constants of an adsorbate by finite differences in our DFT code (89 atoms): 801 s on 16 vCPUs (AMD EPYC)."]}